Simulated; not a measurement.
{"material": "amorphous Sn₄₇In₃₂Al₂₁ oxide", "family": "amorphous oxide semiconductors", "design": {"base": "Sn", "second": "In", "second_percent": 32, "third": "Al", "third_percent": 21, "fourth": null, "fourth_percent": 0}, "nominal_atomic_percent": {"Al": 7.68, "In": 11.7, "O": 63.44, "Sn": 17.18}, "method": "The learned potential PET-MAD-S 1.6 cooled 6 melts of about 100 atoms (starting temperature 3500 to 4100 K) at 76 to 89 K/ps, with its pressure corrected to DFT's, to 45% of their starting temperature, and then to 300 K in a few ps. r²SCAN+rVV10 then relaxed each glass's atoms and volume at 0 K. Springs kept the hot anions from pairing. So fast a quench leaves more disorder than a real glass has, and the composition may really crystallise or unmix. VASP then calculated the cells in r²SCAN+rVV10 at one k-point, without spin. A cell counts as relaxed if no force is over 0.15 eV/Å. A learned potential proposes how the ions follow a strain or a field, and directions in which it slides are pinned. That can leave one cell's modulus a fifth too high. The moduli are Voigt's averages, an upper bound. Neighbours are counted within 1.32 times the cation's usual distance to its three nearest anions, and their means are over the cations. The mean bond length averages each kind of bond's median. The formation energy is from the elements' crystals and molecules, whose runs had their own cutoff and k-meshes, with no correction. The electrons' responses are plain r²SCAN's. ε∞ is from our DFT code, by perturbation theory on a 3×3×3 mesh, with the cells as VASP had relaxed them. The ions' part of κ is VASP's, with Born charges from a finite field at one k-point. The spectrum is VASP's, of independent electrons on a 3×3×3 mesh, with the empty bands raised by HSE06's shift. Tauc's line is fitted where α is 30,000 to 200,000 per cm, and no gap is given where it ends well below the cells' lowest transitions. The index is at 633 nm, from our DFT code's ε∞, with that spectrum's dispersion.", "check_against_measurements": {"summary": "Against measurements on dense films and bulk glasses of oxides and oxynitrides, this method's mean error, and its root-mean-square error in a change, were: density 1% low and 5% (45 cases); Young's modulus 18% low and 21% (29 cases); index 1% high and 3% (34 cases); dielectric constant κ 3% low and 37% (76 cases); Tauc gap 13% low and 23% (31 cases, and 1 with no value). Over amorphous materials of all sorts, they were 1% high and 2% for 50 bond lengths, and 1% high and 13% for 53 coordination numbers. No formation energy or thermal conductivity was compared. Those cases had ε∞ from VASP's finite field at one k-point, so the index and κ with our DFT code's ε∞ haven't been compared with measurements.", "properties": {"density": {"bar": "met", "least_change_taken_as_resolved": "12%"}, "Young's modulus": {"bar": "missed, with an error in a change of 21% (23% among films), against a bar of 11% and 64% for predicting no change", "least_change_taken_as_resolved": "26%"}, "refractive index": {"bar": "missed, with an error in a change of 4.1% among films, against a bar of 3.5% and 19% for predicting no change", "least_change_taken_as_resolved": "7%"}, "dielectric constant κ": {"bar": "missed, with an error in a change of 37% (45% among films), against a bar of 15% and 90% for predicting no change", "least_change_taken_as_resolved": "57%"}, "mean bond length": {"bar": "missed, with an error in a change of 2.7% among films, against a bar of 2% and 22% for predicting no change", "least_change_taken_as_resolved": "4%"}, "mean coordination number": {"bar": "missed, with an error in a change of 13% (15% among films), against a bar of 10% and 69% for predicting no change", "least_change_taken_as_resolved": "17%"}}}, "density_g_per_cm3": {"mean": 6.076, "standard_error": 0.031, "cells": 6}, "youngs_modulus_gpa": {"mean": 126.941, "standard_error": 4.833, "cells": 6}, "refractive_index": {"mean": 2.047, "standard_error": 0.006, "cells": 4}, "static_dielectric_constant": {"mean": 13.52, "standard_error": 0.332, "cells": 4}, "tauc_gap_ev": {"mean": 2.525, "standard_error": 0.036, "cells": 4}, "mean_coordination": {"mean": 5.548, "standard_error": 0.031, "cells": 6}, "mean_bond_length_angstrom": {"mean": 2.05, "standard_error": 0.002, "cells": 6}, "formation_energy_ev_per_atom": {"mean": -2.035, "standard_error": 0.005, "cells": 6}, "reuss_lower_bound_on_youngs_modulus_gpa": 116.834, "neighbours": {"Al": {"O": {"number": 4.696, "median_distance_angstrom": 1.814}}, "In": {"O": {"number": 5.814, "median_distance_angstrom": 2.16}}, "O": {"Al": {"number": 0.568, "median_distance_angstrom": 1.814}, "In": {"number": 1.071, "median_distance_angstrom": 2.16}, "Sn": {"number": 1.558, "median_distance_angstrom": 2.059}}, "Sn": {"O": {"number": 5.748, "median_distance_angstrom": 2.059}}}, "spectrum": {"note": "Near and below the gap it includes the defect states that so fast a quench leaves.", "photon_energy_ev": [1.5, 2.0, 2.5, 3.0, 3.5, 4.0, 4.5, 5.0, 5.5], "epsilon_2": [0.0, 0.0, 0.014, 0.12, 0.342, 0.735, 1.017, 1.302, 1.453]}, "notes_on_the_results": {"remarks": ["HSE06's highest filled and lowest empty levels at Γ, which may be a defect's, lie 2.20, 2.25, 2.52, 2.51 eV apart in the cells. It puts the six levels on each side of the gap 1.13 eV further apart, on average, than r²SCAN does.", "Tauc's line is fitted to the cells' mean r²SCAN spectrum of independent electrons, raised by that much, where α is 30,000 to 200,000 cm⁻¹. α first reaches 10,000 cm⁻¹ at 3.05 eV and 100,000 cm⁻¹ at 4.45 eV.", "The cells' own indices are 2.054, 2.049, 2.030, 2.056, and those cells' mean density is 6.039 g/cm³."]}, "run_times": ["melt and quench on the learned potential PET-MAD-S 1.6 (96 atoms): 4,404 s on 16 vCPUs (AMD EPYC).", "r²SCAN response to a field in our DFT code, 4 runs (96 to 104 atoms): 24 to 35 s each on one H100."]}